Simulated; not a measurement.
{"material": "amorphous SiO₂/largely crystalline HfO₂ with an oxide layer of 75% Ti and 25% Hg", "family": "dipole layers between amorphous silica and largely crystalline hafnia", "design": {"dopant": "Ti", "codopant": "Hg", "share": 25}, "added_cations_1e14_per_cm2": {"Hg": 1.81, "Ti": 5.44}, "method": "Learned potentials made this structure. NEP89 quenched the two films, and PET-MAD relaxed them, and then, with every mass set to 25 u, melted the middle of the stack at 5000 K, held it at 3200 K for 4.5 ps, cooled it to 1400 K in 9 ps and then to 100 K, and relaxed it. r²SCAN at 500 eV (PAW, Γ point, dipole correction) then relaxed it for up to 12 steps, towards 0.12 eV/Å. Atoms tagged 0 stayed where the potentials put them, and those tagged 2 moved as one body. The undoped stacks' and crystalline oxides' values were calculated beforehand in the DFT code, with the same PAW files. A threshold shift is the vacuum step of a blank, which is the same stack with a layer of HfO₂, less this stack's.", "check_against_measurements": "This method missed its check: for six elements, differences between mean shifts were 0.32 V off, where 0.25 was allowed and predicting no change gives 0.44. That supports a large change's direction, and not its size. The other quantities are unchecked. No measured shift was compared for Hg. Measured with Ti alone, in other stacks: about +0.25 V for 1 nm of its oxide (Maeng et al., Applied Physics Letters 96, 082905, 2010).", "limits": "There is no silicon channel, gate metal or fixed charge, and the layer was put at the interface by hand. The potentials have no explicit long-range electrostatics. PET-MAD's energies favour large dipoles more than r²SCAN's do, so it probably exaggerates differences between layers. The slab's free faces can set its gap. The melt's height is fixed by an assumed volume for each oxide, which the added thickness mostly repeats.", "note": "This is one small glass. Its step scatters from glass to glass by 0.6 to 1.2 V, depending on the layer, so only the mean of many is a prediction. A state's shares are as the DFT code divides it among the atoms, and another division would give other shares.", "zero_of_the_shifts": "The blank only adds HfO₂ to HfO₂, which should shift nothing, yet its vacuum step lies 0.26 ± 0.05 V from that of the stack with no layer, for an unknown cause. So the zero of these shifts is unsure by about that much, and those from the blank were mostly more negative than the measured ones.", "threshold_shift_of_all_cells_V": {"mean": -0.39, "standard_error": 0.068, "cells": 112, "mean_from_the_stack_with_no_layer": -0.12}, "r2SCAN": {"vacuum_step_hafnia_less_silica_eV": -1.482, "slab_gap_eV": 2.775, "highest_filled_state_shares": {"O": 0.95, "Si": 0.0, "Hf": 0.05, "Hg": 0.0, "Ti": 0.0}, "lowest_empty_state_shares": {"O": 0.45, "Si": 0.02, "Hf": 0.04, "Hg": 0.46, "Ti": 0.04}, "threshold_shift_V": 0.06, "largest_force_left_eV_per_angstrom": 0.249, "dopants": {"Hg": {"effective_coordination_number": 2.41, "oxygen_bond_angstrom": 2.088, "share_of_its_oxygens_on_Si": 0.67, "share_of_its_oxygens_on_Hf": 0.33}, "Ti": {"effective_coordination_number": 4.33, "oxygen_bond_angstrom": 1.856, "share_of_its_oxygens_on_Si": 0.36, "share_of_its_oxygens_on_Hf": 0.68}}, "Si_O_Si_bridges": 40, "oxygens_on_one_Si": 16, "O_O_bonds": 0}, "structure_from_the_learned_potentials": {"cell_angstrom": [10.5, 10.5, 29.0], "elements": "O O Si O O O O O O Si Si O Si Si Si O O O Si O O O Si O O O Si Si O O Si O O O Si O Si O O Si O O O O O Si O Si O Si Si O O Si Si Si O O O O O Si O O O O Si Si O O O O Hf Hf O Hf O O Hf O Hf O O Hf Hf O Hf O Hf O O O O O O Hf O O O O O Hf O Hf O O Hf Hf O O Hf O O O O O O O O O Hf O O O O Hf O O Hf Hf Hf O O Hf O Hf Hf O O O O O Hf O O Hg O O Ti O Hg O Ti O O O Ti O O Ti O O O Ti Ti O", "tags": "1000010001111101010001000001111010010001110111011001110010010001001010101112121211112221212222111111221111212121222121221211221211112222222211221111111111111111111111", "positions_angstrom": [[5.539, 4.265, 10.283], [2.27, 1.735, 8.451], [4.449, 5.534, 6.253], [8.019, 7.15, 5.261], [8.524, 3.012, 6.485], [10.439, 5.08, 10.556], [5.318, 6.712, 5.513], [0.569, 9.319, 8.701], [6.514, 10.289, 7.751], [2.774, 0.758, 9.642], [0.945, 7.757, 12.38], [5.792, 8.704, 9.761], [0.294, 1.093, 11.487], [0.975, 10.358, 14.001], [6.81, 8.898, 8.569], [1.857, 7.464, 16.03], [5.598, 1.404, 5.888], [8.332, 9.033, 9.191], [6.651, 0.181, 6.153], [6.735, 7.722, 7.459], [9.37, 0.597, 7.904], [2.37, 0.02, 14.733], [8.494, 4.187, 7.598], [1.124, 5.967, 8.376], [9.398, 8.479, 6.952], [2.342, 7.92, 7.23], [1.857, 1.486, 6.863], [9.638, 3.7, 10.241], [3.966, 1.449, 10.449], [10.452, 6.948, 13.38], [6.77, 4.36, 11.407], [7.057, 4.287, 8.298], [1.952, 5.086, 14.779], [2.818, 5.676, 6.159], [5.484, 4.293, 8.643], [0.644, 1.282, 13.16], [4.62, 2.615, 6.386], [8.17, 0.663, 5.716], [8.886, 5.684, 7.182], [5.546, 8.486, 11.344], [0.886, 9.32, 12.774], [7.528, 8.398, 18.858], [1.88, 10.378, 6.631], [4.771, 7.076, 11.425], [0.05, 2.588, 10.96], [1.078, 6.09, 9.993], [4.791, 5.529, 7.849], [3.548, 5.368, 14.35], [4.539, 9.621, 11.931], [1.972, 9.331, 7.865], [1.638, 6.504, 6.91], [7.106, 5.935, 11.562], [9.884, 1.971, 16.031], [3.422, 6.302, 11.756], [9.27, 1.555, 6.581], [6.573, 7.714, 5.839], [0.643, 7.473, 10.781], [0.367, 1.914, 6.304], [4.869, 4.063, 5.654], [6.976, 8.705, 12.126], [4.868, 2.918, 7.987], [9.285, 6.987, 6.299], [3.149, 9.836, 8.857], [3.67, 5.059, 12.754], [9.59, 3.572, 8.626], [6.321, 9.27, 5.366], [6.466, 5.567, 17.009], [9.541, 9.507, 8.208], [1.58, 0.511, 10.728], [3.066, 2.214, 6.066], [2.6, 5.769, 10.463], [0.346, 6.641, 5.908], [6.053, 1.89, 17.788], [8.361, 4.752, 19.548], [4.944, 0.181, 17.936], [3.097, 0.587, 22.202], [6.55, 0.323, 20.092], [8.347, 9.679, 21.723], [4.84, 9.68, 19.655], [6.596, 7.274, 23.736], [1.492, 0.758, 19.237], [7.874, 5.869, 17.867], [7.779, 0.78, 17.866], [8.554, 0.339, 15.886], [10.097, 5.835, 22.213], [3.093, 4.461, 23.687], [8.35, 3.17, 23.31], [4.906, 3.016, 19.119], [4.848, 8.422, 23.307], [1.648, 8.294, 18.57], [1.348, 6.951, 21.921], [4.846, 1.706, 21.916], [4.847, 6.953, 21.918], [3.095, 9.711, 23.67], [7.447, 3.329, 18.421], [0.77, 8.948, 16.876], [10.1, 5.664, 20.126], [3.202, 0.28, 20.09], [9.49, 9.548, 17.642], [3.082, 5.445, 19.83], [10.095, 7.273, 23.736], [3.097, 5.834, 22.213], [8.127, 0.34, 13.9], [1.15, 4.505, 19.415], [4.337, 7.854, 19.365], [10.13, 0.482, 20.004], [6.596, 5.837, 22.21], [8.357, 10.131, 19.405], [10.101, 2.02, 23.73], [9.902, 7.267, 16.639], [8.347, 8.425, 23.308], [4.213, 6.833, 14.653], [8.352, 4.429, 21.73], [1.351, 1.705, 21.911], [1.342, 9.676, 21.723], [6.509, 5.432, 20.131], [6.599, 9.717, 23.679], [4.071, 8.505, 16.802], [4.852, 9.678, 21.724], [10.102, 4.463, 23.687], [8.749, 3.467, 16.707], [3.097, 2.017, 23.736], [4.587, 1.744, 13.494], [9.898, 3.876, 18.39], [4.842, 4.427, 21.731], [4.846, 3.17, 23.311], [6.547, 6.98, 16.226], [6.597, 4.464, 23.681], [3.081, 7.093, 18.059], [5.75, 2.972, 14.585], [3.813, 0.166, 16.13], [9.899, 4.716, 15.596], [8.346, 6.954, 21.919], [10.099, 0.586, 22.203], [6.597, 2.023, 23.732], [1.347, 8.42, 23.308], [6.597, 0.588, 22.204], [3.099, 7.271, 23.739], [10.096, 9.715, 23.678], [8.348, 1.705, 21.916], [5.063, 5.49, 17.841], [1.718, 2.653, 19.184], [1.35, 3.169, 23.309], [1.347, 4.425, 21.728], [10.41, 9.94, 15.158], [8.723, 6.431, 12.544], [7.238, 2.026, 15.857], [9.471, 0.198, 11.362], [7.873, 10.361, 12.234], [4.41, 4.288, 15.12], [0.814, 3.14, 14.555], [6.632, 0.965, 11.558], [8.148, 7.909, 17.207], [5.086, 9.794, 14.862], [2.466, 7.304, 12.604], [6.894, 4.39, 15.996], [5.22, 8.133, 15.454], [1.923, 0.172, 17.373], [1.594, 5.498, 17.667], [0.712, 5.996, 16.088], [8.158, 3.648, 10.862], [4.704, 1.955, 16.233], [6.444, 3.697, 12.848], [4.863, 0.909, 11.94], [4.857, 4.664, 19.647], [7.466, 9.118, 16.041]]}, "structure_after_r2SCAN": {"cell_angstrom": [10.5, 10.5, 29.0], "elements": "O O Si O O O O O O Si Si O Si Si Si O O O Si O O O Si O O O Si Si O O Si O O O Si O Si O O Si O O O O O Si O Si O Si Si O O Si Si Si O O O O O Si O O O O Si Si O O O O Hf Hf O Hf O O Hf O Hf O O Hf Hf O Hf O Hf O O O O O O Hf O O O O O Hf O Hf O O Hf Hf O O Hf O O O O O O O O O Hf O O O O Hf O O Hf Hf Hf O O Hf O Hf Hf O O O O O Hf O O Hg O O Ti O Hg O Ti O O O Ti O O Ti O O O Ti Ti O", "tags": "1000010001111101010001000001111010010001110111011001110010010001001010101112121211112221212222111111221111212121222121221211221211112222222211221111111111111111111111", "positions_angstrom": [[5.547, 4.265, 10.279], [2.27, 1.735, 8.451], [4.449, 5.534, 6.253], [8.019, 7.15, 5.261], [8.524, 3.012, 6.485], [10.54, 4.943, 10.589], [5.318, 6.712, 5.513], [0.569, 9.319, 8.701], [6.514, 10.289, 7.751], [2.817, 0.759, 9.629], [1.072, 7.57, 12.424], [5.773, 8.592, 9.716], [0.309, 0.938, 11.446], [1.136, 10.255, 13.943], [6.81, 8.898, 8.569], [1.788, 7.247, 15.642], [5.598, 1.404, 5.888], [8.324, 9.035, 9.194], [6.651, 0.181, 6.153], [6.735, 7.722, 7.459], [9.37, 0.597, 7.904], [2.469, 0.256, 14.668], [8.494, 4.187, 7.598], [1.124, 5.967, 8.376], [9.398, 8.479, 6.952], [2.342, 7.92, 7.23], [1.857, 1.486, 6.863], [9.656, 3.625, 10.237], [4.042, 1.431, 10.41], [10.478, 6.892, 13.414], [6.77, 4.258, 11.413], [7.057, 4.287, 8.298], [1.968, 4.702, 14.572], [2.818, 5.676, 6.159], [5.484, 4.293, 8.643], [0.586, 1.054, 13.083], [4.62, 2.615, 6.386], [8.17, 0.663, 5.716], [8.886, 5.684, 7.182], [5.554, 8.331, 11.294], [1.268, 9.112, 12.833], [7.347, 8.363, 18.727], [1.88, 10.378, 6.631], [4.774, 6.931, 11.4], [-0.071, 2.396, 10.905], [1.135, 5.982, 9.991], [4.791, 5.529, 7.849], [3.564, 4.901, 14.177], [4.573, 9.498, 11.849], [1.972, 9.331, 7.865], [1.638, 6.504, 6.91], [7.059, 5.797, 11.798], [10.084, 1.765, 15.888], [3.491, 6.031, 11.685], [9.27, 1.555, 6.581], [6.573, 7.714, 5.839], [0.751, 7.353, 10.82], [0.367, 1.914, 6.304], [4.869, 4.063, 5.654], [7.005, 8.505, 12.04], [4.868, 2.918, 7.987], [9.285, 6.987, 6.299], [3.149, 9.836, 8.857], [3.794, 4.719, 12.579], [9.59, 3.572, 8.626], [6.321, 9.27, 5.366], [6.56, 5.395, 16.848], [9.541, 9.507, 8.208], [1.668, 0.485, 10.734], [3.066, 2.214, 6.066], [2.669, 5.598, 10.364], [0.346, 6.641, 5.908], [6.284, 1.52, 17.768], [8.54, 4.5, 19.346], [5.189, -0.247, 17.722], [3.318, 0.32, 21.981], [6.751, 0.279, 19.834], [8.568, 9.412, 21.502], [5.222, 9.27, 19.43], [6.817, 7.007, 23.516], [1.756, 0.444, 19.123], [7.959, 5.679, 17.715], [8.108, 0.54, 17.645], [8.746, 0.168, 15.605], [10.318, 5.568, 21.992], [3.314, 4.194, 23.466], [8.571, 2.903, 23.089], [5.089, 2.695, 18.99], [5.069, 8.155, 23.086], [1.775, 7.836, 18.421], [1.569, 6.684, 21.7], [5.066, 1.438, 21.695], [5.068, 6.686, 21.698], [3.316, 9.444, 23.449], [7.584, 3.104, 18.217], [0.878, 8.569, 16.814], [10.297, 5.385, 19.903], [3.512, -0.029, 19.868], [9.665, 9.028, 17.82], [3.253, 5.12, 19.616], [10.316, 7.006, 23.515], [3.318, 5.567, 21.992], [8.204, 0.155, 13.697], [1.311, 4.209, 19.14], [4.477, 7.519, 19.229], [10.35, 0.264, 19.832], [6.817, 5.57, 21.989], [8.563, 9.936, 19.267], [10.322, 1.753, 23.509], [9.983, 6.948, 16.589], [8.568, 8.158, 23.087], [4.23, 6.317, 14.607], [8.573, 4.162, 21.509], [1.572, 1.438, 21.69], [1.563, 9.409, 21.502], [6.694, 5.163, 19.931], [6.82, 9.45, 23.458], [3.994, 8.158, 16.65], [5.073, 9.41, 21.503], [10.323, 4.196, 23.466], [8.851, 3.28, 16.485], [3.318, 1.75, 23.516], [4.849, 1.346, 13.475], [10.038, 3.631, 18.154], [5.064, 4.16, 21.51], [5.067, 2.903, 23.09], [6.556, 6.878, 16.168], [6.818, 4.196, 23.46], [3.261, 6.7, 17.965], [5.88, 2.681, 14.515], [3.955, -0.091, 16.027], [9.887, 4.552, 15.374], [8.566, 6.687, 21.698], [10.32, 0.318, 21.982], [6.818, 1.756, 23.512], [1.568, 8.153, 23.087], [6.818, 0.321, 21.984], [3.32, 7.004, 23.518], [10.317, 9.448, 23.457], [8.569, 1.438, 21.696], [5.166, 5.222, 17.675], [1.88, 2.351, 18.944], [1.571, 2.902, 23.088], [1.568, 4.158, 21.507], [10.611, 9.745, 15.122], [8.745, 6.298, 12.648], [7.445, 1.834, 15.682], [9.608, -0.114, 11.24], [7.962, 10.12, 12.028], [4.321, 3.763, 14.97], [1.236, 2.744, 14.915], [6.764, 0.725, 11.306], [8.282, 7.723, 17.166], [5.103, 9.395, 14.743], [2.501, 6.881, 12.642], [6.952, 4.248, 15.792], [5.103, 7.725, 15.315], [2.105, -0.214, 17.278], [1.747, 5.181, 17.394], [0.745, 5.751, 15.844], [8.17, 3.66, 10.825], [4.946, 1.631, 16.209], [6.451, 3.41, 12.748], [5.006, 0.754, 11.809], [5.046, 4.352, 19.472], [7.922, 8.852, 15.865]]}, "run_times": ["melt and quench of 2 cells with the learned potential PET-MAD, 64 runs (166 atoms): 3,304 to 5,383 s each on 4 vCPUs (AMD EPYC, Intel Xeon).", "r²SCAN relaxation, 123 runs (166 atoms): 114 to 1,283 s each on 16 vCPUs (AMD EPYC, Intel Xeon).", "HSE06 single point, 4 runs (166 atoms): 434 to 530 s each on 16 vCPUs (AMD EPYC)."]}